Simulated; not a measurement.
{"formula": "BP", "space_group": "F-43m", "property": "the electronic and static permittivities, Born charges and optical vibrations at Γ", "method": {"name": "the dielectric response, starting from the crystal as relaxed in r²SCAN0", "program": "our DFT code", "run_in": "r²SCAN0", "by_quantity": ["birefringence: r²SCAN0, of the electrons alone, at long wavelengths; in size", "refractive index: r²SCAN0, of the electrons alone, at long wavelengths"], "in_general": "Perturbation theory gives the electronic permittivity and, except in most magnets, the Born charges. Where it can't take the ground state's functional, another stands in. Harmonic vibrations give the ions' part. Against measurements, r²SCAN's electronic permittivity was typically 5% off (HSE06's 2%), at worst 31% high or 66% low, and the top frequency 3%. Across 120 crystals, r²SCAN's static permittivity was typically 4% off below 20, and 21% above. Our DFT code gives the electrons' response and force constants. A repeat uses VASP. Our own scripts take slopes where runs give only forces or Berry phases, impose symmetry and sum rules, find the modes, and apply Gonze and Lee's formulas.", "caveats": ["Our DFT code calculated the response to a field and the vibrations at Γ by perturbation theory in r²SCAN0, for the relaxed crystal. The field's k-mesh was a little too coarse. So the response is corrected by two thirds of the change that r²SCAN shows from that mesh to a converged one, since HSE06's electronic permittivity changed by about that share in our tests."]}, "structure": {"cell": {"a": 4.52}, "sites": [["B", "4a", 0, 0, 0], ["P", "4c", 0.25, 0.25, 0.25]], "relaxed_in": "r²SCAN0", "starting_structure": "a measured one from the Crystallography Open Database"}, "values": {"electronic_permittivity": 8.12, "static_permittivity": 8.2, "refractive_index": 2.85, "birefringence": 0, "lowest_optical_vibration_at_Γ_in_cm⁻¹": 853, "highest_vibration_at_Γ_without_the_longitudinal_shift_in_cm⁻¹": 853, "highest_vibration_at_Γ_with_the_longitudinal_shift_in_cm⁻¹": 857}, "notes_on_the_results": {"notes": ["Our DFT code calculated the response to a field and the vibrations at Γ by perturbation theory in r²SCAN0, for the relaxed crystal. The field's k-mesh was a little too coarse. So the response is corrected by two thirds of the change that r²SCAN shows from that mesh to a converged one, since HSE06's electronic permittivity changed by about that share in our tests. Uncorrected, its mean is 7.98.", "Electronic permittivity ε∞, with the ions held: 8.12. Well below the gap and above the vibrations, the mean gives a refractive index of 2.850.", "Born charges in e, as means over directions: B −0.46, P +0.46.", "Static permittivity, with the ions free and the cell held: 8.20. The ions' part comes from the vibration at 853 cm⁻¹, whose kinetic energy is 74% B and 26% P.", "Optical vibrations at Γ, without the longitudinal shift, in cm⁻¹: 853* (×3). Those marked * are infrared-active. With the field that a long polar wave brings, the highest frequency in any direction is 857 cm⁻¹."]}, "run_times": {"this_calculation": ["Our DFT code, r²SCAN0 DFPT Γ-point phonons with their ground state (2 atoms, 7×7×7 k-mesh): 10 s on 16 vCPUs (Intel Xeon).", "Our DFT code, r²SCAN0 single point (2 atoms, 5×5×5 k-mesh): 3 s on 16 vCPUs (Intel Xeon).", "Our DFT code, r²SCAN0 DFPT permittivity and Born charges with their ground state, 2 runs (2 atoms): 9 s (5×5×5 k-mesh) and 22 s (432 k-points) on 16 vCPUs (Intel Xeon).", "Our DFT code, r²SCAN DFPT permittivity and Born charges with their ground state, 2 runs (2 atoms): 2 s (432 k-points) and 6 s (7×7×7 k-mesh, 8×8×8 k-mesh for the field's response in a reduced basis) on 4 vCPUs (Intel Xeon).", "Together these used 12 vCPU-minutes."]}}